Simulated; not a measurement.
{"fragment": "SiH3Br", "formula": "SiH3Br", "face": "TaSi₂(10-12)", "about": "Part of a network of reactions for the thermal atomic layer deposition of TaSi2 on itself. The slab was cut from the crystal at rev-vdW-DF2's lattice (a = 4.800, c = 6.586 Å), and is 7.6 Å thick, with its lowest 52% of atoms held and Si outermost. In rev-vdW-DF2 it had the lowest surface energy of 24 endings of 6 low-index faces that aren't polar, each in its smallest cell, at chemical potentials midway between those of the film's equilibria with its two neighbouring solids. In rev-vdW-DF2's tests of this slab with Cl, CO and an adatom, a finer k-mesh than the energies' moved an energy of adsorption by up to 0.009 eV (0.6%), a wider cell (where the site was the same) by 0.01 eV (0.7%), and more held layers by 0.06 eV (3.8%), where the percentages are of those energies' mean size.", "method": "Plane-wave PAW DFT. rev-vdW-DF2 made the structures and vibrations, from starts that learned potentials proposed, and r²SCAN+rVV10, optB88-vdW and RPBE are single points on those structures. optB88-vdW is close kin to rev-vdW-DF2, so their agreement shows little, and RPBE has no dispersion, so it binds large fragments too weakly. A star marks what is adsorbed. Each fragment is alone in its cell on a clean face, where a film that grows is crowded and rough. Energies are electronic, with no zero-point energy unless they say so. The slab is Ta27Si60, with its lowest 45 atoms held, in a cell of 1.53 nm² by 25 Å, with a dipole correction. Its k-mesh is 2×2 shifted for structures and 3×3 shifted for energies, which are extrapolated from a Gaussian smearing of 0.2 eV. Each energy had a search for lower electronic states. rev-vdW-DF2's also tested for a magnet, and the other methods have spin only where it found one. Free molecules and solids were relaxed in rev-vdW-DF2 too, in cells and meshes of their own, and each method has one cutoff for them and the slab. Atoms count as bonded within 1.22 times the sum of their covalent radii plus 0.1 Å, and hollows of different stacking aren't told apart. Wavenumbers are with the slab held still, so by the reduced mass the stretch of a bond to one of its atoms is too low, by up to about half where that atom is much the lighter.", "search": "The learned potential PET-MAD relaxed 40 starts, which were made by bringing the free molecule down onto the face, so a form that lies behind a barrier isn't among them. It then tried 16 changes to the lowest. Another learned potential relaxed 96 more starts. DFT relaxed 5 of the proposed structures.", "known_errors": ["Against 9 binding energies of H, O and small molecules on Ru, Rh and Ir, derived from measurements, the mean absolute error was 0.33 eV (29% of the mean size) in rev-vdW-DF2, 0.49 (43%) in r²SCAN+rVV10, 0.33 (29%) in optB88-vdW and 0.29 (25%) in RPBE. In rev-vdW-DF2, all of them were too strong. RPBE's error is mostly that of NH₃ and two alkanes, which it binds too weakly or not at all. In rev-vdW-DF2, 7 differences between them of over 0.2 eV (0.61 on average) were 25% off, and 100% had the right sign. So rev-vdW-DF2 missed our pass mark (0.2 eV and 25%, with differences under 50% off and 85% right in sign). Trends between faces are barely tested. No measured case had a halogen, a precursor or a large ligand, or was on Mo or a compound.", "A random 75 early fragments were searched again, about three times as hard and from another seed. In rev-vdW-DF2 that found a state over 0.1 eV lower (3% of a mean formation energy) in 6 of them, by at most 0.8 eV. The larger ones among them had had about 50 to 65 starts on PET-MAD, where later ones have 112."], "first_starts_that_became_something_else_on_PET-MAD": {"SiH2* + Br* + H*": 8, "SiH3* + Br*": 2, "SiH2Br* + H*": 2}, "adsorption_energy_eV": {"reaction": "SiH3Br(g) → SiH3Br*", "rev-vdW-DF2": -0.36, "r²SCAN+rVV10": -0.35, "optB88-vdW": -0.42, "RPBE": 0.15, "range": "0.57 eV, 178% of their mean size (0.07 eV without RPBE)", "signs": "differ, but only by RPBE's"}, "formation_energy_eV": {"reaction": "SiH4(g) + HBr(g) → SiH3Br* + H2(g)", "rev-vdW-DF2": -1.09, "r²SCAN+rVV10": -1.12, "optB88-vdW": -1.18, "RPBE": -0.53, "range": "0.65 eV, 66% of their mean size (0.09 eV without RPBE)", "signs": "agree"}, "desorption": {"about": "Whole, by detailed balance with an ideal gas, assuming that every collision sticks with no barrier, on 15 sites a nm². It may react sooner. The adsorbate's atoms vibrate harmonically on a rigid slab, with imaginary modes and those under 50 cm⁻¹ raised to that, which understates the entropy of what is loosely bound.", "°C": [200, 300, 400], "rev-vdW-DF2_zero_point_change_on_adsorbing_eV": 0.02, "free_energy_of_adsorption_at_10_Pa_eV": {"rev-vdW-DF2": [0.76, 0.98, 1.2], "r²SCAN+rVV10": [0.77, 0.99, 1.2], "optB88-vdW": [0.7, 0.92, 1.13]}, "log10_rate_constant_per_s": {"rev-vdW-DF2": [12.0, 12.5, 12.8], "r²SCAN+rVV10": [12.1, 12.5, 12.8], "optB88-vdW": [11.3, 11.9, 12.3], "range": [0.8, 0.6, 0.5]}, "unbound_at_this_structure_or_too_weakly_bound_for_a_rate_in": ["RPBE"]}, "in_rev-vdW-DF2": {"bonded": "no bond to the slab", "bonds_to_the_slab_Å": "none, and the nearest contact is 3.29 Å", "own_bonds_Å": {"Si1–H2": 1.49, "Si1–H3": 1.49, "Si1–H4": 1.49, "Si1–Br5": 2.25}, "bader_charge_e": -0.01, "bader_charges_e": {"Si1": 2.6, "H2": -0.64, "H3": -0.65, "H4": -0.65, "Br5": -0.67}, "work_function_eV": {"clean": 4.94, "with_it": 4.79}, "largest_move_of_a_slab_atom_Å": 0.05, "wavenumbers_cm-1": "15 23 38 49 70 138 390 594 602 872 900 915 2162 2184 2193", "poses_and_their_eV_above_it_on_the_structures_mesh": [["no bond to the slab", 0.0], ["no bond to the slab", 0.02], ["Br to 1 Ta", 0.04], ["Br to 1 Ta", 0.05]], "structure_Å": "Si1 0.00 0.00 3.12; H2 -0.41 0.08 4.55; H3 -0.05 -1.40 2.63; H4 -0.82 0.90 2.27; Br5 2.14 0.69 2.99"}, "run_times": ["a search for a fragment's poses with the learned potential PET-MAD (92 atoms): 312 s on 16 vCPUs (AMD EPYC).", "relaxations with a learned potential, and not DFT (92 atoms): 10 s on one shared H100.", "rev-vdW-DF2 relaxation of a slab, 6 runs (87 to 92 atoms): 36 to 307 s each on 16 vCPUs (AMD EPYC).", "rev-vdW-DF2 single point on a slab, with a search for lower electronic states, 3 runs (87 to 92 atoms): 24 to 353 s each on 16 vCPUs (AMD EPYC).", "r²SCAN+rVV10 single point on a slab, with a search for lower electronic states, 2 runs (87 to 92 atoms): 135 to 272 s each on 16 vCPUs (AMD EPYC).", "optB88-vdW single point on a slab, with a search for lower electronic states, 2 runs (87 to 92 atoms): 43 to 62 s each on 16 vCPUs (AMD EPYC).", "RPBE single point on a slab, with a search for lower electronic states, 2 runs (87 to 92 atoms): 48 to 65 s each on 16 vCPUs (AMD EPYC).", "rev-vdW-DF2 force constants of an adsorbate by finite differences in the DFT code (92 atoms): 786 s on 16 vCPUs (AMD EPYC)."]}